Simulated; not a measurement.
{"material": "amorphous Zr₇₆Ta₁₃Nb₁₁ oxide", "family": "optical oxide films and glasses", "design": {"base": "Zr", "second": "Ta", "second_percent": 13, "third": "Nb", "third_percent": 11, "fourth": null, "fourth_percent": 0}, "nominal_atomic_percent": {"Nb": 3.53, "O": 67.95, "Ta": 4.17, "Zr": 24.36}, "method": "One cell of this glass, which learned potentials quenched from the melt and DFT then relaxed. One cell's values scatter about the glass's. Springs kept the hot anions from pairing. So fast a quench leaves more disorder than a real glass has, and the composition may really crystallise or unmix. VASP then calculated the cells in r²SCAN+rVV10 at one k-point, without spin. A cell counts as relaxed if no force is over 0.15 eV/Å. A learned potential proposes how the ions follow a strain or a field, and directions in which it slides are pinned. That can leave one cell's modulus a fifth too high. The moduli are Voigt's averages, an upper bound. Neighbours are counted within 1.32 times the cation's usual distance to its three nearest anions, and their means are over the cations. The mean bond length averages each kind of bond's median. The formation energy is from the elements' crystals and molecules, whose runs had their own cutoff and k-meshes, with no correction. The electrons' responses are plain r²SCAN's. The spectrum is of independent electrons on a finer mesh, with the empty bands raised by HSE06's shift. Tauc's line is fitted where α is 30,000 to 200,000 per cm, and no gap is given where it ends well below the cells' lowest transitions. The index is at 633 nm, from ε∞ in a finite field, with that spectrum's dispersion.", "check_against_measurements": {"summary": "Against measurements on dense films and bulk glasses of oxides and oxynitrides, this method's mean error, and its root-mean-square error in a change, were: density 1% low and 5% (45 cases); Young's modulus 18% low and 21% (29 cases); index 1% high and 3% (34 cases); dielectric constant κ 3% low and 37% (76 cases); Tauc gap 13% low and 23% (31 cases, and 1 with no value). Over amorphous materials of all sorts, they were 1% high and 2% for 50 bond lengths, and 1% high and 13% for 53 coordination numbers. No formation energy or thermal conductivity was compared.", "properties": {"density": {"bar": "met", "least_change_taken_as_resolved": "12%"}, "Young's modulus": {"bar": "missed, with an error in a change of 21% (23% among films), against a bar of 11% and 64% for predicting no change", "least_change_taken_as_resolved": "26%"}, "refractive index": {"bar": "missed, with an error in a change of 4.1% among films, against a bar of 3.5% and 19% for predicting no change", "least_change_taken_as_resolved": "7%"}, "dielectric constant κ": {"bar": "missed, with an error in a change of 37% (45% among films), against a bar of 15% and 90% for predicting no change", "least_change_taken_as_resolved": "57%"}, "Tauc gap": {"bar": "missed, with an error in a change of 23%, against a bar of 9% and 39% for predicting no change", "least_change_taken_as_resolved": "26%"}, "mean bond length": {"bar": "missed, with an error in a change of 2.7% among films, against a bar of 2% and 22% for predicting no change", "least_change_taken_as_resolved": "4%"}, "mean coordination number": {"bar": "missed, with an error in a change of 13% (15% among films), against a bar of 10% and 69% for predicting no change", "least_change_taken_as_resolved": "17%"}}}, "known_limit": "In the comparison with measurements, five of nine films with much La or Zr had a calculated κ of 1.6 to 1.8 times the measured one, though two of LaLuO₃ had a third too little. So a rise in κ that comes from adding either may not be real.", "atoms_in_the_cell": {"Nb": 4, "O": 68, "Ta": 4, "Zr": 24}, "density_g_per_cm3": 5.821, "youngs_modulus_gpa": 128.023, "mean_coordination": 6.469, "mean_bond_length_angstrom": 2.099, "formation_energy_ev_per_atom": -3.465, "static_dielectric_constant": 23.189, "refractive_index": 2.213, "tauc_gap_ev": 4.502, "bulk_modulus_gpa": 117.398, "shear_modulus_gpa": 48.558, "electronic_dielectric_constant": 4.709, "hse06_gap_between_levels_at_gamma_ev": 4.462, "failures": [], "structure_from_the_learned_potential": {"cubic_cell_side_angstrom": 10.763, "positions_angstrom": {"Nb": [[1.983, 0.861, 5.531], [1.872, 5.708, 5.851], [7.83, 3.049, 3.397], [5.518, 8.173, 0.927]], "O": [[0.208, 10.67, 1.794], [4.779, 8.055, 2.618], [0.118, 8.49, 0.126], [3.86, 6.694, 6.609], [2.596, 10.586, 0.165], [3.836, 1.826, 1.683], [9.402, 7.083, 2.691], [1.763, 1.514, 7.584], [7.481, 8.948, 1.098], [10.712, 5.287, 6.011], [7.578, 4.732, 8.737], [6.388, 8.342, 6.919], [6.289, 2.927, 4.827], [9.993, 9.035, 8.214], [1.621, 6.542, 10.106], [1.7, 10.276, 4.209], [3.909, 7.414, 0.197], [6.387, 5.747, 6.743], [4.038, 2.976, 9.756], [6.942, 8.375, 4.085], [1.109, 5.11, 1.728], [4.262, 8.66, 8.259], [9.919, 0.832, 7.526], [6.552, 6.6, 1.378], [8.861, 10.177, 3.06], [3.934, 9.424, 5.793], [1.307, 6.813, 7.362], [5.322, 3.297, 7.359], [1.681, 8.936, 8.926], [2.2, 8.865, 2.149], [4.128, 3.929, 3.716], [8.746, 2.07, 4.826], [4.491, 5.527, 8.926], [6.165, 7.475, 9.643], [6.219, 1.608, 10.619], [1.267, 2.26, 1.605], [1.432, 10.037, 6.646], [4.017, 10.603, 3.275], [9.923, 3.648, 0.065], [2.525, 1.871, 3.79], [5.299, 10.075, 0.519], [6.462, 0.491, 3.06], [6.436, 0.365, 5.683], [3.785, 1.479, 5.887], [8.376, 1.932, 1.911], [8.629, 7.205, 5.887], [6.118, 2.929, 2.417], [8.465, 4.69, 4.997], [1.351, 4.411, 4.355], [3.124, 4.285, 6.33], [6.342, 4.475, 0.147], [0.55, 2.064, 5.383], [8.741, 9.945, 5.764], [0.279, 1.486, 9.835], [7.918, 4.8, 2.49], [9.953, 3.577, 3.136], [5.99, 5.686, 4.006], [10.217, 5.297, 8.564], [2.212, 7.225, 4.818], [8.988, 0.015, 0.257], [7.656, 2.148, 8.473], [7.358, 10.299, 7.964], [9.5, 3.357, 6.993], [9.375, 6.446, 0.08], [4.383, 0.759, 8.475], [8.492, 7.121, 8.426], [3.673, 4.722, 1.277], [1.82, 3.912, 8.892]], "Ta": [[10.307, 3.618, 5.042], [5.291, 6.961, 7.849], [8.326, 8.775, 7.246], [7.473, 10.1, 4.272]], "Zr": [[7.897, 6.54, 4.007], [5.311, 10.253, 7.173], [10.628, 3.319, 8.868], [2.317, 3.701, 2.612], [3.385, 2.706, 7.791], [4.743, 1.741, 3.663], [0.59, 10.717, 8.474], [9.527, 9.026, 1.523], [8.668, 5.417, 7.085], [3.024, 5.121, 10.161], [8.213, 1.335, 6.821], [9.962, 5.181, 1.597], [2.583, 8.427, 7.117], [10.203, 1.62, 0.929], [6.228, 3.241, 9.252], [4.238, 1.019, 10.597], [2.199, 8.514, 0.18], [5.573, 4.832, 2.105], [2.129, 0.391, 2.27], [5.203, 4.456, 5.57], [7.48, 6.085, 10.24], [7.179, 0.316, 1.066], [3.354, 8.805, 3.841], [10.662, 7.222, 9.16]]}}, "structure_relaxed_by_dft": {"cubic_cell_side_angstrom": 10.764, "positions_angstrom": {"Nb": [[1.992, 0.865, 5.531], [1.866, 5.702, 5.863], [7.82, 3.066, 3.412], [5.521, 8.172, 0.897]], "O": [[0.188, 10.646, 1.811], [4.752, 8.01, 2.582], [0.105, 8.56, 0.065], [3.901, 6.648, 6.548], [2.598, 10.601, 0.182], [3.815, 1.862, 1.707], [9.393, 7.108, 2.686], [1.774, 1.514, 7.582], [7.484, 8.934, 1.027], [10.712, 5.292, 6.025], [7.567, 4.746, 8.748], [6.4, 8.343, 6.924], [6.306, 2.942, 4.857], [10.034, 9.013, 8.158], [1.583, 6.544, 10.157], [1.699, 10.265, 4.215], [3.9, 7.402, 0.159], [6.42, 5.745, 6.723], [4.051, 2.983, 9.774], [6.927, 8.397, 4.09], [1.115, 5.092, 1.754], [4.257, 8.628, 8.222], [9.936, 0.814, 7.513], [6.57, 6.618, 1.383], [8.768, 10.216, 2.96], [3.941, 9.419, 5.776], [1.35, 6.768, 7.408], [5.322, 3.319, 7.375], [1.716, 8.923, 8.905], [2.182, 8.847, 2.144], [4.118, 3.932, 3.753], [8.75, 2.066, 4.817], [4.472, 5.529, 8.904], [6.154, 7.462, 9.635], [6.232, 1.614, 10.654], [1.245, 2.245, 1.632], [1.449, 10.043, 6.653], [4.017, 10.591, 3.255], [9.926, 3.653, 0.08], [2.521, 1.864, 3.81], [5.298, 10.083, 0.562], [6.444, 0.533, 3.078], [6.422, 0.376, 5.681], [3.806, 1.474, 5.886], [8.384, 1.957, 1.921], [8.646, 7.208, 5.883], [6.104, 2.956, 2.446], [8.477, 4.695, 4.984], [1.351, 4.403, 4.368], [3.089, 4.261, 6.359], [6.346, 4.488, 0.157], [0.536, 2.039, 5.388], [8.749, 9.95, 5.732], [0.277, 1.491, 9.829], [7.924, 4.812, 2.487], [9.951, 3.596, 3.147], [5.996, 5.684, 4.006], [10.199, 5.292, 8.572], [2.168, 7.275, 4.879], [8.988, 0.032, 0.233], [7.681, 2.158, 8.488], [7.388, 10.298, 7.936], [9.5, 3.356, 6.989], [9.395, 6.468, 0.09], [4.415, 0.757, 8.496], [8.486, 7.135, 8.435], [3.673, 4.72, 1.285], [1.818, 3.916, 8.929]], "Ta": [[10.321, 3.619, 5.044], [5.303, 6.948, 7.833], [8.346, 8.757, 7.225], [7.47, 10.125, 4.279]], "Zr": [[7.889, 6.557, 3.997], [5.321, 10.242, 7.177], [10.633, 3.328, 8.876], [2.334, 3.678, 2.612], [3.391, 2.704, 7.813], [4.741, 1.738, 3.694], [0.601, 10.704, 8.482], [9.529, 8.994, 1.504], [8.658, 5.407, 7.084], [3.027, 5.155, 10.176], [8.24, 1.347, 6.825], [9.972, 5.167, 1.594], [2.578, 8.413, 7.073], [10.197, 1.602, 0.927], [6.243, 3.237, 9.271], [4.243, 1.04, 10.633], [2.187, 8.519, 0.171], [5.566, 4.853, 2.104], [2.115, 0.379, 2.275], [5.187, 4.466, 5.589], [7.498, 6.099, 10.249], [7.196, 0.306, 1.092], [3.353, 8.796, 3.828], [10.671, 7.217, 9.151]]}}, "run_times": ["melt and quench on the learned potential PET-MAD-S 1.6 (with VASP's single points, to correct its pressure), 6 runs (100 to 103 atoms): 6,651 to 7,419 s each on 4 vCPUs (AMD EPYC).", "r²SCAN+rVV10 relaxation in VASP, 6 runs (100 to 103 atoms): 560 to 1,359 s each on 16 vCPUs (AMD EPYC, Intel Xeon).", "r²SCAN response to a field in VASP, 4 runs (100 to 103 atoms): 1,219 to 3,353 s each on 16 vCPUs (AMD EPYC, Intel Xeon).", "r²SCAN+rVV10 force constants in VASP, 4 runs (100 to 103 atoms): 613 to 800 s each on 16 vCPUs (AMD EPYC).", "r²SCAN+rVV10 elastic constants in VASP, 6 runs (100 to 103 atoms): 814 to 1,686 s each on 16 vCPUs (AMD EPYC, Intel Xeon).", "HSE06 levels in VASP, 4 runs (100 to 103 atoms): 349 to 423 s each on 16 vCPUs (AMD EPYC, Intel Xeon).", "r²SCAN optical spectrum in VASP, 4 runs (100 to 103 atoms): 859 to 1,575 s each on 16 vCPUs (AMD EPYC, Intel Xeon)."]}